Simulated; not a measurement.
{"formula": "Na3VF6", "space_group": "P2_1/c", "property": "pair of antisites", "of": {"defect": "Na and V on each other's sites", "charge": 0}, "method": {"name": "r²SCAN+U (U = 1 eV on V) supercell, relaxed in a fixed cell", "program": "dft", "known_error": "It wasn't checked against measurement; in our tests larger cells changed it by up to 0.52 eV, and may change it by more where the two atoms aren't neighbours or leave their sites."}, "notes": ["Two nearby atoms of unlike elements, from among Na and V, were exchanged in a ferromagnetic supercell of 80 atoms that repeats every 10.9 Å, and all atoms were relaxed in the fixed cell.", "Only the neutral defect was calculated, though in a crystal with a gap a charged one may cost less.", "An element's sites are numbered in the order in which the structure lists them.", "The remaining notes are on the crystal's structure and ground state.", "In our tests on five chlorides and bromides, the gap in r²SCAN with a U was up to 1.5 eV too narrow. We have tested no fluoride, whose gap may be several eV too narrow.", "r²SCAN+U can choose the wrong magnetic order, or give one to a crystal that really has none."], "caution": "Some of these results are doubtful; see the notes after them.", "values": {"energy_to_exchange_two_nearby_atoms_eV": 1.84}, "structure": {"cell": {"a": 5.454, "b": 5.729, "c": 9.534, "beta": 124.1}, "sites": [["Na", "2a", 0, 0, 0], ["Na", "4e", 0.2225, 0.0635, 0.7443], ["V", "2d", 0.5, 0, 0.5], ["F", "4e", 0.1553, 0.18, 0.4443], ["F", "4e", 0.2563, 0.7199, 0.4257], ["F", "4e", 0.3956, 0.0584, 0.2711]], "relaxed_in": "r²SCAN+U (U = 1 eV on V)", "starting_structure": "a calculated one from the Materials Project"}, "ground_state": {"method": "r²SCAN+U", "program": "dft", "energy_above_hull_meV_per_atom": 0, "magnetic_order": "ferromagnetic", "kind_of_order_is_decided_in_this_method": false}, "notes_on_the_results": {"notes": ["The cheapest pair is Na2–V (3.22 Å), whose exchange takes 1.84 eV.", "The mean distance to the atoms that were nearest to each site goes from 2.34 to 2.26 Å with V on Na2's site (5 F, which end at 1.90 to 3.41 Å) and from 1.95 to 2.23 Å with Na on V's site (6 F, which end at 2.13 to 2.38 Å). Those atoms are each site's nearest before the swap, and needn't be so afterwards. The distances that shorten by 0.4 Å or more, to under 3.6 Å, are 1 F–V from 2.32 to 1.90 Å, 1 F–V from 2.96 to 1.93 Å, 1 F–V from 2.59 to 1.94 Å, 2 F–Na from 2.96 to 2.45 Å, 2 F–Na from 3.91 to 3.30 Å, 1 F–Na from 4.08 to 3.38 Å and 13 more, which may include new bonds. In all, 4 F move by 0.6 to 0.8 Å.", "The exchanged atoms' moments: V +1.5 μB, against +1.5 on its own site. Each is counted in a sphere whose size follows the atom's shortest bond, so part of a change can come from that. The crystal's gap in r²SCAN+U is 1.90 eV, and the swap leaves 1.0 empty states in it, about 1.2 eV above the valence band. Further empty levels lie down to about 0.2 eV under the conduction band.", "With a U, electrons can settle in several states. Those beside the swap weren't fully searched, and no start moved an electron between atoms, so a lower state may have been missed.", "One Na lies 6.3 Å away, about as far as the supercell reaches, yet its bond to one F, which is 5.0 Å from the defect, goes from 2.59 to 2.74 Å. So the distortion may be that of the defect and its copies together, and a lone one's may differ. A learned potential (PET-OMat) gave DFT its first guesses, and found no other low minimum by pushing the atoms around this pair, leaving aside any in which it goes back. Also relaxed: Na1–V (3.95 Å), 0.54 eV higher; Na2–V (3.29 Å), 0.84 eV higher; Na2–V (3.44 Å), 0.86 eV higher.", "The remaining notes are on the crystal's structure and ground state.", "The magnetic order is undecided, since the lowest states are too close to rank with confidence."]}, "run_times": {"this_property": ["The learned potential PET-OMat, relaxations of a supercell with an antisite pair (80 atoms, 4 defect positions): 78 s on 16 vCPUs (AMD EPYC).", "r²SCAN+U relaxation in a fixed cell, 5 runs (80 atoms, 6 k-points, spin-polarised): from 92 s (6 steps) to 2.9 min (8 steps) on 16 vCPUs (AMD EPYC), summing to 9.8 min.", "r²SCAN+U single point, 6 runs (spin-polarised): from 9 s (20 atoms, 64 k-points) to 75 s (80 atoms, 16 k-points) on 16 vCPUs (AMD EPYC), summing to 5.8 min.", "r²SCAN+U single point (20 atoms, 24 k-points, spin-polarised): 12 s on 4 vCPUs (AMD EPYC).", "Together these used 4.5 vCPU-hours.", "Its runs, timed or not, include those on the perfect crystal."]}}